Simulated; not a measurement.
{"formula": "Sr3SiAs4", "space_group": "Pnma", "property": "effective masses", "method": {"name": "r²SCAN+rVV10 without spin–orbit coupling or phonons, as the bare bands' conductivity masses, averaged over each edge's carriers at 300 K", "program": "The DFT code and BoltzTraP2 26.3.1", "known_error": "In our tests against HSE06 with spin–orbit coupling, r²SCAN's mean masses were 8% off for the electrons of 12 semiconductors and 13% off for the holes of nine, which were mostly too light."}, "notes": ["A carrier's mass is the harmonic mean over directions.", "The distance to the next band is the least at one k-point, among the states within 0.1 eV of the edge.", "Coordinates of k are in the reciprocal axes of the conventional cell.", "The remaining notes are on the crystal's structure and ground state.", "The gap in r²SCAN+rVV10 is typically 20 to 30% too narrow, by our tests."], "values": {"electron_mass_mₑ": 1.4, "electron_masses_by_direction_mₑ": {"along b": 1.1, "along a": 1.2, "along c": 2.6}, "electron_density_of_states_mass_mₑ": 3.0, "effective_density_of_conduction_states_at_300_K_per_cm3": 1.3e+20, "conduction_bottom_at": "near k = (0.36, 0, 0.03)", "distance_to_the_next_conduction_band_eV": 0.0, "hole_mass_mₑ": 0.54, "hole_masses_by_direction_mₑ": {"along b": 0.26, "along c": 0.74, "along a": 3.3}, "hole_density_of_states_mass_mₑ": 1.2, "effective_density_of_valence_states_at_300_K_per_cm3": 3.4e+19, "valence_top_at": "near k = (0.36, 0, 0.03)", "distance_to_the_next_valence_band_eV": 0.0}, "structure": {"cell": {"a": 8.306, "b": 10.543, "c": 9.707}, "sites": [["Sr", "4c", 0.1606, 0.25, 0.0867], ["Sr", "8d", 0.0362, 0.5502, 0.3115], ["Si", "4c", 0.2673, 0.25, 0.5496], ["As", "4c", 0.0407, 0.25, 0.4048], ["As", "4c", 0.2055, 0.25, 0.7784], ["As", "8d", 0.1367, 0.5472, 0.9642]], "relaxed_in": "r²SCAN+rVV10", "starting_structure": "a calculated one from the Alexandria database"}, "ground_state": {"method": "r²SCAN+rVV10", "program": "dft", "energy_above_hull_meV_per_atom": 47, "magnetic_order": "none"}, "run_times": {"this_property": ["r²SCAN+rVV10 single point with band energies, 7 runs (32 atoms, 3×3×3 k-mesh): from 12 s (bands at 2 k-points) to 3.7 min (bands at 249 k-points) on 16 vCPUs, summing to 12 min.", "BoltzTraP2, band interpolation and Boltzmann transport (32 atoms, 12 bands, 614 irreducible k-points): 8 s on 4 vCPUs (Intel Xeon).", "Together these used 3.3 vCPU-hours."]}}